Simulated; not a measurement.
{"formula": "GaAlO3", "space_group": "R32", "property": "point defect", "of": {"defect": "Ga vacancy"}, "method": {"name": "r²SCAN supercell at one k-point, searched from several starting structures in PBEsol, corrected for its size, and set against HSE06's band edges, with the energies of the states that are stable or nearly so from a larger supercell of 190 atoms", "program": "VASP 6.6.1, with our DFT code for the band edges and the permittivity, and pydefect 0.10.1 for the correction", "known_error": "This sort of defect wasn't checked systematically, but donors' levels deeper than 0.1 eV were 0.4 eV from measured ones on average, and anion vacancies' 0.6 eV, and localised holes were up to 0.8 eV too deep; formation energies were 0.5 eV off for Schottky and Frenkel pairs, nearly all in halides, and a like calculation of neutral oxygen vacancies was 0.8 eV off; those tests had no larger supercell."}, "notes": ["Charges from +3 to −3 were calculated, in a supercell of 80 atoms whose images lie 9.8 Å apart. There, at one mean-value k-point, away from Γ, VASP relaxed 54 defect structures with PBEsol, and then, with r²SCAN, the best at each charge that the defect held. A relaxation stops, often at its first step in the second functional, once it is predicted to gain under 4 meV more in the first or 8 meV in the second, and that gain is counted. One that runs out of steps may have up to 50 meV left. The size correction (after Kumagai and Oba) uses a static permittivity of 10.7 to 14.9 by axis.", "At a charge of −1 or above, the vacancy's holes can bond the anions around it in many ways. So further starting structures brought those anions together, or moved one towards the empty site. The most promising new structures, if any, were also relaxed in r²SCAN, and count where it finds them clearly lower. A still lower one isn't ruled out.", "The remaining notes are on the crystal's structure and ground state.", "The gap in r²SCAN is typically 20 to 30% too narrow, by our tests."], "caution": "Some of these results are doubtful; see the notes after them.", "structure": {"cell": {"a": 4.876, "c": 13.212}, "sites": [["Ga", "6c", 0, 0, 0.1043], ["Al", "6c", 0, 0, 0.3971], ["O", "9d", 0.3165, 0, 0], ["O", "9e", 0.7055, 0, 0.5]], "relaxed_in": "r²SCAN", "starting_structure": "an ordered model of a disordered alloy, made by putting other elements into a structure from the Materials Project or the Crystallography Open Database and relaxing it with the learned potential PET-OMat"}, "values": {"host_band_gap_eV": 6.02, "stable_charges": null, "transition_levels": [{"charges": "-1/-2", "above_valence_band_eV": null, "below_conduction_band_eV": null}, {"charges": "-2/-3", "above_valence_band_eV": 2.81, "below_conduction_band_eV": 3.21, "kind": "hole localised at the defect"}], "formation_energy_with_fermi_level_at_valence_band_top_eV": {"+2": 3.46, "+1": 4.55, "-1": null, "-2": 9.06, "-3": 11.87}, "formation_energy_with_fermi_level_in_mid_gap_eV": 2.84, "growth_for_these_energies": {"favours_the_defect": "most", "chemical_potentials_from_elements_at_0_K_eV": {"Ga": -3.57}, "in_equilibrium_with": ["the phases into which the crystal would decompose, in its place", "O₂ gas at 1000 K and 1 bar", "solid Ga₂O₃ from the Materials Project"]}, "opposite_growth": {"chemical_potentials_from_elements_at_0_K_eV": {"Ga": -0.18}, "in_equilibrium_with": ["the phases into which the crystal would decompose, in its place", "solid Ga₂O₃ from the Materials Project", "solid GaO from our own calculations"], "adds_to_formation_energy_eV": 3.39}, "unpaired_electrons": {"-2": 1, "-3": 0}, "capture_of_a_carrier": {"charge_before": -2, "captures": "electron", "zero_phonon_line_eV": 3.21, "relaxation_energy_eV": 1.35, "mean_phonon_energy_meV": 72, "huang_rhys_factor": 18.7, "classical_barrier_to_nonradiative_capture_eV": 0.64, "emission_peak_if_radiative_eV": 1.86, "emission_width_at_300_K_eV": 0.78}}, "ground_state": {"method": "r²SCAN", "program": "our DFT code", "energy_above_hull_meV_per_atom": 20, "magnetic_order": "none"}, "notes_on_the_results": {"notes": ["Aligned by the mean electrostatic potential, HSE06's valence-band top lies 0.85 eV below r²SCAN's, and its conduction-band bottom 0.22 eV above r²SCAN's, whose gap is 4.96 eV with the supercell's settings. Unless it is said below, a deep level stays put while those edges move, so its depth changes by that edge's shift.", "With r²SCAN, VASP also relaxed the states that are stable or nearly so in a larger supercell, of 190 atoms whose images lie 13.0 Å apart, and corrected them likewise. That changed their energies by +0.10 eV at +2, +0.08 eV at +1, −0.06 eV at −2 with the hole trapped and −0.18 eV at −3. The results include those changes, while the structures, the relaxation that follows a capture and any other state's energy are the first cell's. Counting from the valence-band top, the first cell alone gave (+2/+1) at 1.11 eV; (+1/−2) unsettled at 1.55 eV; (−2/−3) at 2.94 eV. Not all of that is settled. A still larger cell might move (−2/−3) and the formation energy by up to as much again, either way.", "At the level (−2/−3) the hole is localised on a single O (one with 2 Al and 1 Ga neighbours). Its energy is taken from the orbital that it empties, in the distorted cell with that orbital filled, since r²SCAN would spread it out, and moves with the valence-band top from r²SCAN to HSE06.", "At a charge of −3, its 6 nearest O (at first 1.91 to 2.07 Å away) move about 0.1 Å outwards. At a charge of +1, one O atom nearby moves 1.8 Å, into the empty site, and then has 2 O at 1.49 Å. At a charge of +2, with one unpaired electron and 76% of the atoms' spin on three O, one O atom nearby moves 1.9 Å, into the empty site, and then has 2 O at 1.37 to 1.45 Å. At a charge of −2 the defect has the localised hole. 75% of its orbital is on one O, with 12% on another O nearby. The first O's bond to Ga, of 1.82 Å, lengthens by 0.11 Å, and its 2 bonds to Al, of 1.85 Å, lengthen by 0.10 Å.", "These energies put the crystal 20 meV per atom above its competing phases of other formulas, which is within the functional's error, so it is taken as level with them, which narrows the chemical potentials' range or fixes them.", "At a charge of −2 the defect can capture an electron from the conduction-band bottom, which frees 3.21 eV. The atoms then move, by 1.8 amu^½ Å in mass-weighted distance, and give 1.35 eV to phonons, so the emission peaks at 1.86 eV. Of that relaxation, 0.45 eV is the correction for the cell's size, mostly for the ions' polarisation beyond it. The motion and its forces are only those within the cell. By the forces that set off that motion, the phonons' mean energy is 72 meV, and so the Huang–Rhys factor is 19. That makes the band 0.73 eV wide at half its height in the cold, and 0.78 eV at 300 K. The two states' parabolas cross 0.64 eV up, which is the classical barrier to capture without light. Any error in HSE06's gap passes into these energies. Stiff modes rule the phonons' mean energy, so the Huang–Rhys factor is a lower bound. In our tests in GaN, this method's emission peaks were 0.15 to 0.9 eV too low.", "These further numbers aren't settled. States at a charge of +3, 0 and −1 aren't counted, since this method can't put a further, loosely held hole on the same footing as the trapped first one. If they are counted, then by r²SCAN's own states, at +3, +2, +1, 0, −1, −2 and −3, without the trapped one, (+3/+2) lies 0.39 eV above the valence-band top, the metastable (0/−1) lies 1.53 eV above the valence-band top, (+1/−1) lies 1.54 eV above the valence-band top and (−1/−2) lies 2.01 eV above the valence-band top.", "With the Fermi level at the valence-band top, Al on Ga's site and a distant vacancy of Al together cost 0.6 eV less, so there this vacancy may turn into such a pair. By this method a hole also traps itself in the perfect crystal, by 0.76 eV, so no more than the rest of its depth binds it to the defect. Whether a charge more positive than −1 is stable isn't known, since that turns on an energy that this method can't give.", "These numbers aren't settled, and are only for information. The charges that came out stable are +2, +1, −2 and −3. With the Fermi level at the valence-band top, the formation energy came out at 8.81 eV or less at a charge of −1. A bound isn't a run's energy, but that of the next charge with a weakly bound carrier added. Counted from the valence-band top, the runs put the level (+2/+1) at 1.09 eV and the level (+1/−2) at 1.50 eV.", "O₂ is taken as no richer than at 1000 K and 1 bar, and all else is at 0 K. With the Fermi level less than 2.07 eV below the conduction-band bottom its energy is below zero, so it would form until it had pushed the Fermi level back.", "The size correction reaches 2.5 eV in the first supercell, so the energy at a charge of −3 is less sure. Only the nearest neighbours are listed, so longer bonds may be left out. HSE06 often makes so wide a gap too narrow, by a few tenths of an eV or, in the widest, by over 2 eV, so levels may lie further from one edge or both than is given, and one just inside the true gap may be missed. The edges' error also passes into the formation energies of charged states, and of those with a shallow or localised carrier."]}, "run_times": {"this_property": ["Our DFT code, r²SCAN single point (10 atoms, 100 k-points): 5 s on 4 vCPUs (AMD EPYC).", "Our DFT code, HSE06 single point with band energies (10 atoms, 4×4×4 k-mesh, bands at 3 k-points): 18 s on 16 vCPUs (AMD EPYC).", "Our DFT code, r²SCAN single point with band energies (10 atoms, 6×6×6 k-mesh, bands at 4 k-points): 8 s on 4 vCPUs (AMD EPYC).", "Our DFT code, r²SCAN DFPT Γ-point phonons, permittivity and Born charges with their ground state (10 atoms, 100 k-points, further k-points of its own for the field's response): 11 s on 16 vCPUs (AMD EPYC).", "pydefect, finite-size charge corrections, 69 runs: 1 to 4 s each on 4 vCPUs, summing to 2.8 min.", "Its runs, timed or not, include those on the perfect crystal, and any on an element, but not those behind its hull of competing phases."]}}